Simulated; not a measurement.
{"material": "Pmmn Ag₃Sn(001) on Im-3m Nb(100)", "family": "joints between two conductors", "design": {"substrate": "Nb", "film": "Ag3Sn", "fit": 1}, "method": "One abrupt interface between two stoichiometric slabs in vacuum, at 0 K, with the film strained to the substrate. Each crystal was relaxed beforehand in r²SCAN+rVV10 in VASP. The learned potential PET-MAD ranked its faces and endings, and with D3 chose the arrangement, and but for a ferromagnet set the film's thinning and inner displacements and each slab's far face, which DFT holds as they are. r²SCAN+rVV10 in our DFT code (PAW, 480 eV, dipole correction) relaxed up to 6 Å on each side of the interface, and the same atoms of each slab alone, for up to three pairs of endings. The values are those of the pair with the highest work of separation less what its two cuts cost in the potential.", "check_against_measurements": {"summary": "The works were compared with published values for 30 pairs. The 6 pairs of solid elements, whose values rest on estimated surface energies, were 0.27 J/m² off (root mean square), but the 24 of a metal on a carbide, nitride or boride, mostly measured as liquid drops and then raised by 28% (the median by which the solid metals' calculated surface energies exceed their liquids' measured surface tensions), were 1.3 J/m² too high on average, and their differences hardly beat predicting none (1.15 against 1.26 J/m²). The work functions of 41 faces, nearly all of elements, were 0.31 eV off, and 0.11 eV too low on average. Works between other compounds, and the distance, are unchecked. About a fifth of the library was added after this comparison: most of its magnets, ordered alloys and semimetals, every crystal of over 24 atoms, and those with Pr, Nd or a noble gas.", "properties": {"work of separation": {"bar": "missed, with an error in a change of 1.18 J/m², against a bar of 0.45 and 1.44 for predicting no change", "least_change_taken_as_resolved": "1.45 J/m²"}, "contact potential": {"bar": "missed, with an error in a change of 0.41 eV, against a bar of 0.30 and 0.82 for predicting no change", "least_change_taken_as_resolved": "0.45 eV"}}}, "warnings": ["Nothing tests whether the two crystals would react, or whether this interface could be grown. Other faces, endings or oxygen contents can give very different values."], "caution": "Some of these results are doubtful; see the notes after them.", "substrate": {"formula": "Nb", "space_group": "Im-3m", "lattice_lengths_A": [3.294, 3.294, 3.294], "face": "(100)", "cells_in_the_ending": 1, "outer_planes_before_relaxing": "Nb, Nb at 1.6 Å", "bare_work_function_eV": 3.64}, "film": {"formula": "Ag3Sn", "space_group": "Pmmn", "lattice_lengths_A": [4.764, 6.022, 5.165], "face": "(001)", "cells_in_the_ending": 1, "outer_planes_before_relaxing": "AgSn, Ag₂ at 0.9 Å, Ag₂ at 2.6 Å", "bare_work_function_eV": 4.39}, "fit": "3 cells of Ag₃Sn(001) on 8 of Nb(100), with [100] along [01-1], in 86.8 Å² and 128 atoms; the film is strained by +3.2% and −2.2% in the plane and −0.6% along its normal", "values": {"work_of_separation_J_per_m2": 2.95, "shortest_distance_across_A": 2.81, "contact_potential_eV": 0.75}, "standard_errors": {}, "definitions": {"work_of_separation_J_per_m2": "The energy to part the interface into two relaxed slabs, with the film still strained.", "shortest_distance_across_A": "The shortest distance between an atom of the substrate and one of the film.", "contact_potential_eV": "The film's work function less the substrate's, on the bare faces that join."}, "search": ["the learned potential PET-MAD, with D3's dispersion, relaxed 32 placings, and has a work of separation of 3.05 J/m² for this one", "Ag₃Sn ends, before relaxing and in one cell of its face, in AgSn, Ag₂ at 0.9 Å, Ag₂ at 2.6 Å"], "other_endings": [], "bonding": "shortest distance across 2.81 Å (Ag–Nb, the film's atom first); contacts within 1.17 times their covalent radii and 0.7 Å of both atoms' shortest: Ag–Nb 28.8 per nm² at 2.81–3.40 Å, Sn–Nb 17.3 per nm² at 2.82–3.25 Å", "structure": {"cell_A": [[3.294, 3.294, 0.0], [-13.177, 13.177, 0.0], [0.0, 0.0, 40.32]], "symbols": "Nb Nb Nb Nb Nb Nb Nb Nb Nb Nb Nb Nb Nb Nb Nb Nb Nb Nb Nb Nb Nb Nb Nb Nb Nb Nb Nb Nb Nb Nb Nb Nb Nb Nb Nb Nb Nb Nb Nb Nb Nb Nb Nb Nb Nb Nb Nb Nb Nb Nb Nb Nb Nb Nb Nb Nb Sn Ag Ag Ag Ag Ag Ag Sn Sn Ag Ag Ag Ag Ag Ag Sn Sn Ag Ag Ag Ag Ag Ag Sn Sn Ag Ag Ag Ag Ag Ag Sn Sn Ag Ag Ag Ag Ag Ag Sn Sn Ag Ag Ag Ag Ag Ag Sn Sn Ag Ag Ag Ag Ag Ag Sn Sn Ag Ag Ag Ag Ag Ag Sn Sn Ag Ag Ag Ag Ag Ag Sn", "substrate_atoms": 56, "positions_from_the_learned_potential_A": [[-6.59, 9.88, 7.46], [-8.24, 11.53, 8.92], [-9.88, 9.88, 10.58], [-8.24, 11.53, 12.25], [-9.88, 9.89, 13.89], [-8.23, 11.54, 15.53], [-9.88, 9.89, 16.98], [-6.59, 13.17, 7.46], [-8.24, 14.82, 8.92], [-9.88, 13.18, 10.58], [-11.53, 11.53, 12.25], [-9.89, 13.2, 13.88], [-11.52, 11.53, 15.52], [-9.94, 13.25, 17.12], [-3.3, 6.58, 7.46], [-4.94, 8.23, 8.92], [-6.59, 6.59, 10.58], [-4.94, 8.24, 12.25], [-6.58, 6.59, 13.91], [-4.92, 8.23, 15.58], [-6.66, 6.7, 17.12], [-3.3, 9.88, 7.46], [-4.94, 11.53, 8.92], [-6.59, 9.88, 10.58], [-8.24, 8.24, 12.25], [-6.57, 9.87, 13.88], [-8.23, 8.25, 15.52], [-6.53, 9.84, 17.12], [-0.0, 3.29, 7.46], [-1.65, 4.94, 8.92], [-3.29, 3.29, 10.58], [-1.65, 4.94, 12.25], [-3.29, 3.3, 13.89], [-1.64, 4.95, 15.54], [-3.28, 3.31, 17.12], [-0.0, 6.58, 7.46], [-1.65, 8.23, 8.92], [-3.29, 6.59, 10.58], [-1.65, 8.24, 12.25], [-3.29, 6.6, 13.92], [-4.94, 4.96, 15.58], [-3.24, 6.55, 17.08], [-9.89, 13.17, 7.46], [-11.53, 14.82, 8.92], [0.0, 0.0, 10.58], [1.65, 1.65, 12.25], [0.0, 0.0, 13.91], [1.63, 1.67, 15.58], [-13.08, 13.1, 17.13], [-9.89, 16.47, 7.46], [1.65, 4.94, 8.92], [0.0, 3.29, 10.58], [-1.65, 1.65, 12.25], [0.01, 3.29, 13.92], [-1.63, 1.64, 15.58], [-0.05, 3.36, 17.08], [-6.03, 9.34, 32.86], [-3.83, 7.14, 32.6], [-6.61, 6.62, 32.0], [-4.35, 4.36, 32.0], [-4.96, 8.26, 30.24], [-2.71, 6.01, 30.24], [-7.68, 7.69, 29.46], [-5.49, 5.49, 29.43], [-6.03, 9.33, 27.66], [-3.84, 7.14, 27.65], [-6.58, 6.59, 26.83], [-4.38, 4.39, 26.83], [-4.93, 8.23, 25.13], [-2.74, 6.05, 25.13], [-7.68, 7.69, 24.31], [-5.48, 5.49, 24.3], [-5.99, 9.29, 22.69], [-4.05, 7.36, 22.37], [-6.75, 6.79, 20.81], [-4.69, 4.7, 21.82], [-4.85, 8.18, 18.93], [-2.79, 6.09, 20.1], [-8.31, 8.32, 18.82], [-5.09, 5.11, 18.82], [-1.64, 4.95, 32.86], [0.56, 2.75, 32.6], [-2.22, 2.23, 32.0], [-13.14, 13.15, 32.0], [-0.57, 3.87, 30.24], [-11.5, 14.8, 30.24], [-3.29, 3.29, 29.46], [-1.09, 1.1, 29.43], [-1.64, 4.94, 27.66], [0.56, 2.75, 27.65], [-2.19, 2.2, 26.83], [-13.17, 13.18, 26.83], [-0.54, 3.84, 25.13], [-11.52, 14.83, 25.13], [-3.29, 3.3, 24.31], [-1.09, 1.1, 24.3], [-1.64, 4.95, 22.5], [0.78, 2.52, 22.35], [1.39, 5.19, 21.83], [-12.99, 13.02, 20.8], [-0.51, 3.81, 20.1], [1.57, 1.75, 18.93], [-3.29, 3.3, 19.97], [-1.48, 1.5, 18.83], [-10.43, 13.73, 32.86], [-8.23, 11.53, 32.6], [-11.0, 11.01, 32.0], [-8.74, 8.75, 32.0], [-9.35, 12.66, 30.24], [-7.1, 10.41, 30.24], [-12.07, 12.08, 29.46], [-9.88, 9.88, 29.43], [-10.42, 13.73, 27.66], [-8.23, 11.53, 27.65], [-10.97, 10.99, 26.83], [-8.78, 8.78, 26.83], [-9.33, 12.63, 25.13], [-7.13, 10.44, 25.13], [-12.07, 12.08, 24.31], [-9.88, 9.88, 24.3], [-10.46, 13.77, 22.69], [-8.24, 11.54, 22.25], [-10.97, 10.98, 21.73], [-8.79, 8.79, 21.74], [-9.86, 13.17, 20.21], [-6.61, 9.91, 20.22], [-11.44, 11.46, 18.82], [-8.23, 11.54, 18.73]], "relaxed_positions_A": [[-6.59, 9.88, 7.46], [-8.24, 11.53, 8.92], [-9.88, 9.88, 10.58], [-8.24, 11.53, 12.25], [-9.88, 9.88, 13.89], [-8.23, 11.54, 15.55], [-9.88, 9.89, 17.01], [-6.59, 13.17, 7.46], [-8.24, 14.82, 8.92], [-9.88, 13.18, 10.58], [-11.53, 11.53, 12.25], [-9.89, 13.19, 13.89], [-11.53, 11.54, 15.51], [-9.96, 13.27, 17.11], [-3.3, 6.58, 7.46], [-4.94, 8.23, 8.92], [-6.59, 6.59, 10.58], [-4.94, 8.24, 12.25], [-6.59, 6.59, 13.92], [-4.92, 8.22, 15.57], [-6.67, 6.69, 17.12], [-3.3, 9.88, 7.46], [-4.94, 11.53, 8.92], [-6.59, 9.88, 10.58], [-8.24, 8.24, 12.25], [-6.58, 9.87, 13.89], [-8.23, 8.24, 15.51], [-6.5, 9.81, 17.11], [-0.0, 3.29, 7.46], [-1.65, 4.94, 8.92], [-3.29, 3.29, 10.58], [-1.65, 4.94, 12.25], [-3.29, 3.3, 13.87], [-1.64, 4.95, 15.44], [-3.29, 3.31, 17.13], [-0.0, 6.58, 7.46], [-1.65, 8.23, 8.92], [-3.29, 6.59, 10.58], [-1.65, 8.24, 12.25], [-3.3, 6.6, 13.92], [-4.94, 4.95, 15.58], [-3.16, 6.47, 17.1], [-9.89, 13.17, 7.46], [-11.53, 14.82, 8.92], [0.0, 0.0, 10.58], [1.65, 1.65, 12.25], [-0.0, 0.0, 13.92], [1.63, 1.68, 15.57], [-13.08, 13.1, 17.12], [-9.89, 16.47, 7.46], [1.65, 4.94, 8.92], [0.0, 3.29, 10.58], [-1.65, 1.65, 12.25], [0.01, 3.29, 13.92], [-1.64, 1.65, 15.58], [-0.12, 3.43, 17.1], [-6.03, 9.35, 32.9], [-3.83, 7.14, 32.64], [-6.61, 6.63, 32.04], [-4.35, 4.37, 32.04], [-4.96, 8.27, 30.28], [-2.71, 6.02, 30.28], [-7.68, 7.69, 29.5], [-5.48, 5.5, 29.47], [-6.03, 9.34, 27.71], [-3.84, 7.15, 27.7], [-6.58, 6.6, 26.88], [-4.38, 4.4, 26.88], [-4.93, 8.24, 25.18], [-2.74, 6.05, 25.18], [-7.68, 7.7, 24.35], [-5.48, 5.5, 24.34], [-5.99, 9.3, 22.7], [-4.04, 7.35, 22.43], [-6.74, 6.76, 20.84], [-4.68, 4.69, 21.86], [-4.84, 8.16, 18.98], [-2.8, 6.11, 20.14], [-8.26, 8.27, 18.83], [-5.09, 5.1, 18.82], [-1.64, 4.95, 32.9], [0.56, 2.75, 32.64], [-2.22, 2.24, 32.04], [-13.14, 13.15, 32.04], [-0.57, 3.88, 30.28], [-11.5, 14.81, 30.28], [-3.29, 3.3, 29.5], [-1.09, 1.11, 29.47], [-1.64, 4.95, 27.71], [0.56, 2.75, 27.7], [-2.19, 2.21, 26.88], [-13.17, 13.18, 26.88], [-0.54, 3.85, 25.18], [-11.52, 14.84, 25.18], [-3.29, 3.3, 24.35], [-1.09, 1.11, 24.34], [-1.64, 4.95, 22.52], [0.77, 2.54, 22.43], [1.39, 5.21, 21.86], [-13.01, 13.03, 20.84], [-0.48, 3.79, 20.14], [1.56, 1.75, 18.97], [-3.29, 3.3, 19.98], [-1.49, 1.51, 18.82], [-10.43, 13.74, 32.9], [-8.23, 11.54, 32.64], [-11.0, 11.02, 32.04], [-8.74, 8.76, 32.04], [-9.35, 12.66, 30.28], [-7.1, 10.41, 30.28], [-12.07, 12.08, 29.5], [-9.88, 9.89, 29.47], [-10.42, 13.73, 27.71], [-8.23, 11.54, 27.7], [-10.97, 10.99, 26.88], [-8.77, 8.79, 26.88], [-9.32, 12.63, 25.18], [-7.13, 10.44, 25.18], [-12.07, 12.09, 24.35], [-9.88, 9.89, 24.34], [-10.46, 13.77, 22.7], [-8.23, 11.54, 22.38], [-10.97, 10.99, 21.78], [-8.78, 8.8, 21.78], [-9.84, 13.15, 20.22], [-6.63, 9.94, 20.22], [-11.5, 11.51, 18.83], [-8.23, 11.54, 18.7]], "largest_force_eV_per_A": 0.034}, "notes_on_the_results": {"warnings": ["The interface has rearranged, moving an atom of Sn in Ag₃Sn by 2.4 Å. The work includes that, and another search could end elsewhere."]}, "run_times": ["structure search with the learned potential PET-MAD and D3 (128 atoms): 141 s on 16 vCPUs (AMD EPYC).", "r²SCAN+rVV10 relaxation of a slab in our DFT code, 3 runs (56 to 128 atoms): 51 to 492 s each on 16 vCPUs (AMD EPYC, Intel Xeon).", "r²SCAN+rVV10 single point of a slab in our DFT code (128 atoms): 213 s on 60 vCPUs (AMD EPYC).", "r²SCAN+rVV10 single point of a slab in our DFT code, 2 runs (56 to 72 atoms): 18 to 120 s each on 16 vCPUs (AMD EPYC)."]}